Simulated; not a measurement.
{"formula": "Ba3RhO6", "space_group": "C2/m", "property": "refractive index and optical absorption", "method": {"name": "r²SCAN by independent particles, moved to HSE06's gap, without excitons, local fields, phonons or spin–orbit coupling", "program": "dft", "known_error": "We have no test on magnets, and in our tests on 54 other crystals with direct gaps over 1.2 eV, it missed the refractive index measured below the gap by 3% on average."}, "notes": ["In a magnet one shift for all transitions is crude, and those within an ion's own shell, which colour many such crystals, are missing.", "The onsets share the error of HSE06's gap. In our one test on a magnet of a 4d or 5d metal HSE06's gap was about 2 eV wider than the measured one, and in 44 magnetic insulators of 3d metals it missed by 0.7 eV on average.", "The remaining notes are on the crystal's structure and ground state.", "r²SCAN can choose the wrong magnetic order, or give one to a crystal that really has none."], "caution": "Some of these results are doubtful; see the notes after them.", "structure": {"cell": {"a": 10.429, "b": 6.042, "c": 6.323, "beta": 123.17}, "sites": [["Ba", "2a", 0, 0, 0], ["Ba", "4i", 0.2403, 0, 0.725], ["Rh", "2d", 0, 0.5, 0.5], ["O", "4i", 0.2931, 0, 0.2062], ["O", "8j", 0.0545, 0.2745, 0.3455]], "relaxed_in": "r²SCAN", "starting_structure": "a calculated one from the Alexandria database"}, "values": {"refractive_index_at_long_wavelengths": 2.57, "electronic_permittivity": 6.6, "refractive_index_at_589_nm": 3.14, "refractive_index_at_589_nm_by_polarisation": {"at 29° from b": 2.89, "at 35° from a": 3.31, "at 16° from c": 3.28}, "birefringence_at_long_wavelengths": 0.122, "birefringence_at_589_nm": 0.424, "abbe_number": null, "onset_of_direct_absorption_at_1_per_μm_eV": 1.62, "onset_above_band_gap_eV": 0.32, "onset_of_direct_absorption_at_10_per_μm_eV": 1.88, "direct_absorption_at_589_nm_per_μm": 34, "efficiency_of_an_ideal_solar_cell_0.5_μm_thick_by_direct_absorption_percent": 22.7}, "ground_state": {"method": "r²SCAN", "program": "dft", "energy_above_hull_meV_per_atom": 43, "magnetic_order": "antiferromagnetic"}, "notes_on_the_results": {"notes": ["Every transition is moved up by 0.79 eV, which makes the least direct gap 1.59 eV, as in HSE06. The band gap in HSE06 is 1.30 eV, and without phonons nothing is absorbed between the two.", "The transition across r²SCAN's least direct gap is weak: its Kane energy 2|p|²/m is 0.01 eV, as a mean over polarisations. That is summed over the 2 transitions within about 0.03 eV of the lowest. No transition at that point up to 3.0 eV higher has a mean Kane energy of 1 eV.", "Some polarisation reaches 1 per μm at 1.59 eV, and at 1.68 eV all of them do, a spread of 0.09 eV. The first polarisation lies at 31° from a and the last at 35° from b, 87° apart.", "Up to 9 eV, the mean ε₂, smoothed, has peaks of 8.3 at 2.5 eV, 1.3 at 3.9 eV, 5.7 at 5.2 eV and 5.9 at 7.2 eV.", "Light of 589 nm lies above the direct gap, so the index there is the real part of a complex one, which we haven't tested and which can change fast with the wavelength. The mean index doesn't rise from 656 nm to 486, where it is 3.63 and 2.53, so it has no Abbe number.", "Sunlight (AM1.5G) offers 35.9 mA/cm² above the band gap of 1.30 eV, of which a film 500 nm thick on a mirror, with no reflection at its front, absorbs 24.8 by direct transitions. With only the radiative loss of a perfect absorber with that gap, a film's efficiency would be 22.7%.", "HSE06 can hold up moments and open a false gap in a compound of a 4d or 5d metal that is really a metal, as many ruthenates and molybdates are.", "The remaining notes are on the crystal's structure and ground state.", "Without a U, the gap in r²SCAN of a compound with moments on an open d shell can be several times too narrow.", "The ground state leaves out spin–orbit coupling, which is strong on Rh, and can change or remove the moments, and with them the order and any gap."]}, "run_times": {"this_property": ["HSE06 single point with band energies (20 atoms, 24 k-points, bands at 5 k-points, spin-polarised): 58 s on 16 vCPUs (AMD EPYC).", "r²SCAN single point with independent-particle optics, 2 runs (20 atoms, 108 k-points, spin-polarised): 60 s (1 k-point for the optics, 67 empty bands) and 35 min (108 empty bands) on 16 vCPUs (AMD EPYC).", "Together these used 9.9 vCPU-hours."]}}